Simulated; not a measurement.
{"material": "amorphous Co₄₅Fe₃₅Al₁₀B₁₀", "nominal_atomic_percent": {"Al": 10.0, "B": 10.0, "Co": 45.0, "Fe": 35.0}, "how_its_cells_were_made": "The learned potential PET-OMat-S 1.0 cooled 4 melts of about 100 atoms (starting temperature 2600 to 2900 K) at 72 to 80 K/ps, with its pressure corrected to DFT's, to 45% of their starting temperature, and then to 300 K in a few ps. VASP, in r²SCAN at one k-point, with collinear spin from a ferromagnetic start, then relaxed each glass's atoms and volume at 0 K. So fast a quench leaves more disorder than a real glass has, and the composition may really crystallise or unmix.", "cell": "Number 3 of 4. One cell's values scatter about the glass's.", "atoms_in_the_cell": {"Al": 10, "B": 10, "Co": 44, "Fe": 34}, "structure": {"method": "A learned potential's quench, relaxed in r²SCAN by VASP.", "cubic_cell_side_angstrom": 10.265, "positions_angstrom": {"Al": [[3.54, 4.36, 2.75], [0.12, 6.12, 9.83], [7.88, 7.87, 2.81], [2.91, 4.06, 0.0], [5.27, 0.11, 9.98], [8.9, 8.42, 8.88], [4.99, 8.1, 1.83], [7.17, 3.4, 2.1], [5.57, 1.81, 3.66], [6.94, 8.97, 6.1]], "B": [[7.43, 5.21, 0.78], [0.02, 5.16, 3.06], [5.27, 7.26, 7.73], [2.69, 8.29, 8.75], [8.74, 2.56, 9.19], [2.78, 7.33, 5.11], [0.26, 9.52, 7.5], [8.65, 6.25, 5.73], [3.63, 0.87, 8.72], [0.18, 9.97, 5.63]], "Co": [[3.01, 1.83, 2.82], [9.64, 6.93, 4.2], [3.38, 1.39, 6.85], [4.69, 0.2, 5.35], [4.05, 6.05, 1.09], [9.57, 5.82, 7.54], [1.96, 0.88, 4.77], [1.98, 9.97, 2.38], [7.77, 0.44, 9.41], [4.46, 0.16, 2.13], [7.01, 8.78, 0.56], [1.91, 10.12, 8.66], [7.65, 3.03, 4.61], [4.95, 2.42, 1.33], [0.06, 7.17, 2.02], [1.02, 8.65, 4.16], [9.48, 3.21, 3.12], [3.62, 2.84, 4.87], [3.2, 6.97, 7.28], [5.97, 0.81, 7.61], [9.68, 1.86, 5.28], [7.79, 2.37, 7.4], [2.44, 7.57, 2.04], [1.65, 3.17, 6.21], [4.34, 6.58, 3.8], [9.31, 4.72, 1.31], [8.14, 5.23, 3.66], [5.26, 5.64, 6.34], [0.21, 0.98, 3.07], [3.69, 3.87, 7.24], [0.92, 7.73, 8.11], [7.16, 0.95, 5.39], [3.05, 5.12, 5.33], [4.56, 2.61, 9.08], [1.51, 5.27, 1.52], [4.57, 7.85, 9.57], [2.42, 6.64, 9.82], [1.68, 6.14, 3.75], [6.54, 8.78, 8.44], [6.78, 0.81, 1.5], [0.67, 8.58, 0.17], [1.09, 6.62, 6.01], [8.14, 1.14, 3.2], [8.68, 0.07, 7.03]], "Fe": [[4.29, 5.52, 8.78], [4.26, 9.39, 7.7], [6.44, 6.5, 9.65], [4.71, 7.98, 5.72], [7.3, 6.68, 7.37], [10.08, 4.67, 5.25], [5.69, 4.45, 4.28], [6.17, 9.48, 3.7], [7.66, 4.55, 6.28], [9.51, 8.09, 6.29], [5.58, 2.71, 6.13], [8.41, 6.97, 0.71], [1.42, 3.42, 3.96], [3.06, 1.41, 0.39], [0.29, 3.49, 9.84], [3.48, 8.98, 3.87], [6.23, 5.92, 2.31], [1.19, 2.9, 1.65], [5.56, 4.44, 0.36], [2.17, 9.09, 6.31], [6.15, 4.11, 8.09], [0.85, 0.68, 0.6], [8.85, 9.55, 4.39], [9.03, 1.99, 0.94], [0.9, 1.12, 6.86], [2.01, 2.4, 8.58], [9.97, 1.0, 8.87], [6.77, 2.43, 9.9], [9.12, 9.64, 1.4], [6.78, 6.82, 4.78], [1.63, 5.06, 7.9], [8.22, 4.59, 9.21], [3.03, 9.21, 0.4], [9.9, 3.41, 7.49]]}}, "density": {"method": "The volume that VASP's r²SCAN gave after the learned potential's quench.", "known_error": "Against 31 measured amorphous metals it was 3% high on average, and its root-mean-square error in a change was 9%.", "g_per_cm3": 7.48}}